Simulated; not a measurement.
{"formula": "Cu3SbTe4", "space_group": "Pmn2_1", "property": "Mössbauer parameters", "of": {"nucleus": "121Sb"}, "method": {"name": "r²SCAN+rVV10", "program": "dft", "known_error": "In our tests its isomer shifts missed 16 measured ones by 0.5 mm/s on average, and its quadrupole couplings missed 83 measured ones of various elements, three of them Sb's, by 10% in the median."}, "notes": ["The parameters are for atoms at rest. Velocities are for the γ ray of 37.13 keV. The coupling is eQVzz, for the ground level's tabulated quadrupole moment Q of −543 mb (Stone, IAEA, INDC(NDS)-0833, 2021).", "The isomer shift is against InSb, from the density at the nucleus by a straight line that is fitted to the measured shifts of 16 sites. In our tests that line put InSb itself at +0.47 mm/s, and not at zero. How well it ranks similar crystals hasn't been tested.", "Spin–orbit coupling is left out, which can move the gradients at and beside Sb and Te. In our tests it moved some heavy elements' by next to nothing, and Bi's in Bi₂Se₃ by over half."], "caution": "Some of these results are doubtful; see the notes after them.", "structure": {"cell": {"a": 8.509, "b": 7.309, "c": 7.041}, "sites": [["Cu", "2a", 0, 0.1679, 0], ["Cu", "4b", 0.2496, 0.6692, 0.0023], ["Sb", "2a", 0, 0.8321, 0.5012], ["Te", "2a", 0, 0.1934, 0.6397], ["Te", "2a", 0, 0.8342, 0.0973], ["Te", "4b", 0.2285, 0.3477, 0.1419]], "relaxed_in": "r²SCAN+rVV10", "starting_structure": "a guess, made by putting other elements into another crystal's structure, and relaxing or resizing it with learned potentials"}, "values": {"sites": {"Sb": {"isomer_shift_mm_per_s": -2.47, "quadrupole_coupling_mm_per_s": 0.43, "Vzz_1e21_V_per_m2": -0.98, "asymmetry": 0.34, "Vzz_axis": "towards a neighbouring Te"}}}, "ground_state": {"method": "r²SCAN+rVV10", "program": "dft", "energy_above_hull_meV_per_atom": 39, "magnetic_order": "none"}, "notes_on_the_results": {"notes": ["At Sb, a coarser mesh of k-points changes the quadrupole coupling by 0.04 mm/s.", "By Löwdin's projections, Sb's valence shell holds 1.73 s and 2.90 p electrons, of which the p orbital along the axis of Vzz holds 0.97 electrons, and the two across it 0.96 each on average. These counts move charge from anions to cations, so they compare only between sites with like neighbours, and to about 0.03 electron. In our tests an imbalance of under 0.2 electron followed the gradient poorly. In a few test crystals an s electron was worth about −19 mm/s of shift, and a p electron +1.", "The remaining notes are on the crystal's structure and ground state.", "Another structure of this formula, one built by analogy with a form of Cu₃SbSe₄, in space group I-42m, lies 11 meV per atom below the crystal."]}, "run_times": {"this_property": ["r²SCAN+rVV10 single point with electric field gradients, 2 runs (16 atoms): 34 s (200 k-points) and 63 s (420 k-points) on 16 vCPUs (AMD EPYC).", "r²SCAN+rVV10 single point (16 atoms, 200 k-points): 53 s on 16 vCPUs (AMD EPYC).", "Together these used 40 vCPU-minutes."]}}